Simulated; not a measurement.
{"film": "amorphous MgAl₂O₄", "guest": "Nb", "method": "Plane-wave PAW DFT in our DFT code, at Γ, in fixed periodic cells with one added atom of the guest. Many starts were proposed by a learned potential, and r²SCAN found every structure here, with a cutoff of 330 eV, coarse grids and a held total spin. Energies are single points at those structures, with a free spin and the program's search for lower electronic states, in r²SCAN, r²SCAN+rVV10 and PBEsol at 570 eV, and in HSE06 and DD-PBE0 at 510 eV. (The cutoffs are smooth, and the program's warnings quote their upper ends, 10% higher.) Another method may prefer another site, spin or path than r²SCAN's. DD-PBE0 is PBE0 with 1/ε∞ of exact exchange, here 0.36. A full shell with a wide gap was tested for a magnetic state only in r²SCAN. There is no spin–orbit coupling, and no thermal or zero-point term. A cell's highest filled and lowest empty Kohn–Sham levels are given where they lie at the guest, shifted for its images, which can put them outside the gap.", "cells": "The film is modelled by 6 periodic cells, with no surface, which were chosen from 8 for a low energy and a wide gap. First the learned potential PET-MAD-S 1.6 quenched them from the melt at a median rate of about 60 K/ps, with springs to keep hot anions from pairing. r²SCAN, in an earlier build of our DFT code, then aged each by keeping whichever of over 100 local disturbances lowered it, and r²SCAN+rVV10 relaxed it to zero stress. This record uses 2 of them.", "check_against_measurements": "We found no measured energy of solution or charge level to check these against. Ten ions' bonds in silica, two silicate glasses and As₂Se₃ were a mean of 3.7% from those in X-ray absorption, and mostly too long, which missed our mark of 3%. The measured ions have compensating charges nearby, which these lack, and six are in a glass of another composition.", "known_errors": "Cells scatter by a median 0.14 eV, and in 10 trials another seed's first search moved the stablest energy by a mean of 0.15 eV (each about 6% of a typical one), and at worst by 0.65 eV. In cells four times as large, 9 energies at charge +1 moved by a mean of 0.02 eV (about 1%), 16 at +2 by 0.10 eV (2%), and 10 at higher charges by 0.25 eV (5%), and at worst by 0.53 eV. About a tenth of charged sites have a potential that is centred away from the guest, and can be further off. VASP's r²SCAN, at the same structures, differed from 21 energies of solution by a mean of 0.04 eV (1.5%). A search twice as hard found a site over 0.1 eV lower for 16 of 81 charges, and ended that much higher for 3. Real films have rarer and deeper sites, and other defects, than a few small cells do, and their density may differ.", "film_alone": {"atoms_in_a_cell": {"Al": 30, "Mg": 15, "O": 60}, "density_g_per_cm3": 3.11, "r²SCAN_permittivity_at_Γ_as_a_median_of_three_cells": {"static": 8.49, "optical": 2.79}, "gap_at_Γ_eV": {"r²SCAN": 4.29, "r²SCAN+rVV10": 4.22, "PBEsol": 3.54, "HSE06": 5.33, "DD-PBE0": 7.17}}, "definitions": "An energy of solution is that of moving one atom from its own crystal (bcc Nb, relaxed in each semilocal method on a dense mesh), or from the vacuum, to the lowest site found in a cell. Any electrons go to or from the middle of that method's gap. A real contact sets another Fermi level, and each eV higher adds the charge × 1 eV, so a negative energy needn't mean that the metal dissolves. A charge is the whole cell's, and needn't be the guest's oxidation state. Its images are corrected by Kumagai and Oba's scheme. Charges from 0 to +4 were tried. A learned potential relaxed over 100 starts in a cell, in its voids and its bonds, and at each charge r²SCAN relaxed the lowest few and some others. In cell 1 r²SCAN also started from low sites found there for V, Pt and Fe. In cell 2 r²SCAN also started from low sites found there for Sb, W and Sn. The guest replaces no atom, so a slow reaction with the film could end lower. A charge has values only if r²SCAN leaves no loose electron, hole or spin in the film in at least half of the cells, though the film's own bonds may take up or give a pair of electrons. A level under 0 or over the gap lies in a band. Two of the film's atoms count as bonded up to 0.33 Å over their covalent radii's sum, unless both are Si, Ge, B or P and they share two or more N, O or C neighbours. A bond is listed as broken or made only if their distance also changes by over 0.5 Å, and a metal's contacts with metals, Si or Ge aren't listed.", "stablest_charge_at_mid-gap": {"r²SCAN": "+4", "r²SCAN+rVV10": "+4", "PBEsol": "+4", "HSE06": "+4", "DD-PBE0": "+4"}, "its_mean_energy_of_solution_eV": {"from_its_crystal": {"r²SCAN": 0.63, "r²SCAN+rVV10": 0.37, "PBEsol": 0.41}, "from_the_free_atom": {"r²SCAN": -5.79, "r²SCAN+rVV10": -6.39, "PBEsol": -7.29, "HSE06": -6.85, "DD-PBE0": -7.55}}, "references'_moments_μB": {"the_free_atom": 5.0}, "mean_charge_levels_over_the_valence_edge_eV": {"r²SCAN": {"+4/+3": 2.25, "+3/+1": 3.16, "+1/0": 3.78}, "r²SCAN+rVV10": {"+4/+3": 2.25, "+3/+1": 3.13, "+1/0": 3.77}, "PBEsol": {"+4/+3": 2.2, "+3/+1": 2.68, "+1/0": 3.36}, "HSE06": {"+4/+3": 3.02, "+3/+1": 4.05, "+1/0": 4.57}, "DD-PBE0": {"+4/+3": 4.01, "+3/+2": 5.24, "+2/+1": 5.26, "+1/0": 5.71}}, "methods_agree_on": {"the_stablest_charge": true, "the_sign_from_its_crystal": true, "the_sign_from_the_free_atom": true}, "by_charge": {"0": {"mean_from_its_crystal_eV": {"r²SCAN": 4.4, "r²SCAN+rVV10": 4.22, "PBEsol": 4.26}, "mean_from_the_free_atom_eV": {"r²SCAN": -2.03, "r²SCAN+rVV10": -2.54, "PBEsol": -3.44, "HSE06": -1.81, "DD-PBE0": -1.66}, "r²SCAN_lowest_sites": {"cell 1": {"from_its_crystal_eV": 4.74, "film's_bonds_changed": {"broken": {"Al–O": 1, "Mg–O": 4}, "made": {"Al–O": 2, "Mg–O": 7}}, "neighbours_Å": "O 2.19, O 2.22, O 2.30, O 2.30, O 2.33, O 2.48, Al 2.69", "guest's_Bader_charge_e": 0.51, "cell's_moment_μB": 1.0, "guest's_Hirshfeld_moment_μB": 0.71, "highest_filled_level": {"over_the_film's_valence_edge_eV": 3.45, "share_on_the_guest": 0.48}, "atoms_within_3.6_Å_of_the_guest_xyz": "O -0.38 -2.15 0.16; O -1.50 -0.62 -1.51; O 2.03 0.31 -1.02; O 1.06 1.80 0.98; O 1.47 -0.81 1.61; O 0.03 1.95 -1.54; Al -2.09 -1.65 -0.08; Al -2.34 1.29 0.24; Al 0.63 0.51 2.62; Al 1.76 2.07 -0.80; Al 1.01 -2.57 1.28; Mg -1.62 1.17 -2.46; Al -0.22 2.95 1.51; O -1.81 2.97 0.76; O -0.59 1.96 2.94"}, "cell 2": {"from_its_crystal_eV": 4.05, "film's_bonds_changed": {"broken": {"Al–O": 2, "Mg–O": 2}, "made": {"Al–O": 1, "Mg–O": 5}}, "neighbours_Å": "O 2.13, O 2.25, O 2.26, O 2.33, O 2.53, Mg 2.97", "cell's_moment_μB": 3.0, "guest's_Hirshfeld_moment_μB": 2.15, "highest_filled_level": {"over_the_film's_valence_edge_eV": 3.59, "share_on_the_guest": 0.67}, "atoms_within_3.6_Å_of_the_guest_xyz": "O -0.96 -1.68 -0.90; O -0.53 1.81 1.23; O 1.88 1.05 0.67; O 1.72 -1.43 -0.65; O -0.10 0.60 -2.46; Al -2.18 1.58 0.41; Al -2.53 -1.31 0.64; Mg -0.11 -1.87 2.31; Al 0.44 -2.87 -0.90; Mg 1.05 2.89 0.60; Mg 1.64 0.56 2.63; Al -0.59 2.28 -2.18; Mg -0.93 -1.27 -2.84; O -0.23 0.02 3.25; Al 2.51 -1.96 0.86; O 1.84 -1.41 2.35; O -1.94 2.63 -1.08; O 0.78 3.11 -1.40; O 0.92 -3.26 0.89; Al -1.18 1.60 2.97"}}}, "+1": {"mean_from_its_crystal_eV": {"r²SCAN": 2.76, "r²SCAN+rVV10": 2.56, "PBEsol": 2.67}, "mean_from_the_free_atom_eV": {"r²SCAN": -3.66, "r²SCAN+rVV10": -4.2, "PBEsol": -5.04, "HSE06": -3.72, "DD-PBE0": -3.79}, "r²SCAN_lowest_sites": {"cell 1": {"from_its_crystal_eV": 2.96, "charge_correction_in_that_eV": 0.14, "film's_bonds_changed": {"broken": {"Al–O": 1, "Mg–O": 4}, "made": {"Al–O": 3, "Mg–O": 7}}, "neighbours_Å": "O 2.13, O 2.21, O 2.21, O 2.24, O 2.32, O 2.39, Al 2.75", "guest's_Bader_charge_e": 1.36, "cell's_moment_μB": 2.0, "guest's_Hirshfeld_moment_μB": 1.41, "highest_filled_level": {"over_the_film's_valence_edge_eV": 2.64, "share_on_the_guest": 0.57}, "atoms_within_3.6_Å_of_the_guest_xyz": "O -1.48 -0.61 -1.39; O 1.17 -0.75 1.71; O -0.42 -2.15 0.28; O 2.04 0.30 -0.86; O 0.03 1.90 -1.33; O 1.07 1.78 1.18; Al -2.12 -1.64 0.08; Al -2.41 1.28 0.41; Al 1.86 2.07 -0.55; Al 0.70 0.59 2.83; Al 0.93 -2.56 1.44; Mg -1.66 1.18 -2.33; Al -0.24 2.93 1.63; O -0.65 1.83 2.98; O -1.83 2.95 0.88"}, "cell 2": {"from_its_crystal_eV": 2.57, "charge_correction_in_that_eV": 0.23, "film's_bonds_changed": {"broken": {"Al–O": 2, "Mg–O": 2}, "made": {"Al–O": 1, "Mg–O": 5}}, "neighbours_Å": "O 2.14, O 2.15, O 2.17, O 2.33, O 2.33, Mg 3.30", "cell's_moment_μB": 2.0, "guest's_Hirshfeld_moment_μB": 1.57, "highest_filled_level": {"over_the_film's_valence_edge_eV": 2.02, "share_on_the_guest": 0.63}, "lowest_empty_level": {"over_the_film's_valence_edge_eV": 3.78, "share_on_the_guest": 0.49}, "atoms_within_3.6_Å_of_the_guest_xyz": "O -0.99 -1.71 -0.81; O -0.55 1.72 1.18; O 1.82 0.94 0.72; O 1.67 -1.50 -0.61; O -0.12 0.47 -2.28; Al -2.24 1.50 0.41; Al -2.52 -1.43 0.63; Al 0.40 -2.94 -0.84; Mg 1.05 2.84 0.63; Al -0.62 2.20 -2.15; O -0.28 -0.11 3.13; Mg 1.66 0.49 2.73; O 1.81 -1.45 2.32; Mg -0.99 -1.39 -2.81; Mg -0.07 -2.16 2.50; Al 2.50 -2.06 0.86; O 0.75 3.01 -1.37; O -1.98 2.54 -1.07; Al -1.22 1.49 2.95; O 0.91 -3.34 0.93"}}}, "+2": {"mean_from_its_crystal_eV": {"r²SCAN": 1.86, "r²SCAN+rVV10": 1.66, "PBEsol": 1.95}, "mean_from_the_free_atom_eV": {"r²SCAN": -4.56, "r²SCAN+rVV10": -5.1, "PBEsol": -5.75, "HSE06": -5.04, "DD-PBE0": -5.46}, "r²SCAN_lowest_sites": {"cell 1": {"from_its_crystal_eV": 2.13, "charge_correction_in_that_eV": 0.74, "film's_bonds_changed": {"broken": {"Mg–O": 6}, "made": {"Al–O": 2, "Mg–O": 5}}, "neighbours_Å": "O 2.07, O 2.08, O 2.17, O 2.23, O 2.28, O 2.33, O 2.46", "cell's_moment_μB": 3.0, "guest's_Hirshfeld_moment_μB": 1.53, "highest_filled_level": {"over_the_film's_valence_edge_eV": 2.57, "share_on_the_guest": 0.59}, "atoms_within_3.6_Å_of_the_guest_xyz": "O 0.82 0.09 1.90; O 0.63 -0.28 -1.96; O -1.21 -1.39 1.14; O 1.20 -1.85 0.31; O -1.30 1.87 0.10; O -1.84 -0.59 -1.30; O 1.87 1.56 -0.27; Al 0.49 -1.73 2.17; Al 0.10 1.57 2.46; Al -2.45 1.16 -1.14; Mg 1.17 -2.18 -1.73; Al -0.84 -0.09 -2.97; Mg 2.21 0.87 -2.10; Al -3.02 -1.24 0.16; O -1.41 1.59 -2.59; O -1.66 1.17 2.77; O -3.39 0.53 0.36; O 0.69 3.03 1.64; Al 2.86 -1.93 0.90; Al 3.23 1.25 0.90; Mg -1.93 -0.83 2.92"}, "cell 2": {"from_its_crystal_eV": 1.59, "charge_correction_in_that_eV": 0.64, "film's_bonds_changed": {"broken": {"Al–O": 3, "Mg–O": 5}, "made": {"Al–O": 2, "Mg–O": 7}}, "neighbours_Å": "O 2.06, O 2.15, O 2.20, O 2.24, O 2.26, O 2.86", "guest's_Bader_charge_e": 1.45, "cell's_moment_μB": 3.0, "guest's_Hirshfeld_moment_μB": 2.06, "highest_filled_level": {"over_the_film's_valence_edge_eV": 2.99, "share_on_the_guest": 0.65}, "atoms_within_3.6_Å_of_the_guest_xyz": "O 1.57 0.88 1.02; O -0.83 0.00 -1.98; O -2.00 -0.72 0.58; O 1.86 -1.16 -0.46; O -0.98 1.53 1.34; Mg 0.61 2.65 0.85; O 0.27 2.58 -1.20; Mg -0.77 -1.96 1.93; Al -2.60 1.06 0.59; Al -1.12 1.72 -2.03; Mg 1.21 0.10 2.85; Al 3.09 0.16 0.45; Al 1.90 -2.27 1.02; O 0.30 -3.13 0.63; O -2.46 2.11 -0.89; O -0.77 -0.37 3.27; Al 2.04 -1.84 -2.07; O 1.20 -2.00 2.62; Mg -1.14 -1.65 -2.91; O 0.51 -2.69 -2.27"}}}, "+3": {"mean_from_its_crystal_eV": {"r²SCAN": 0.73, "r²SCAN+rVV10": 0.51, "PBEsol": 0.84}, "mean_from_the_free_atom_eV": {"r²SCAN": -5.69, "r²SCAN+rVV10": -6.25, "PBEsol": -6.86, "HSE06": -6.49, "DD-PBE0": -7.12}, "r²SCAN_lowest_sites": {"cell 1": {"from_its_crystal_eV": 1.22, "charge_correction_in_that_eV": 1.61, "film's_bonds_changed": {"broken": {"Mg–O": 6}, "made": {"Al–O": 1, "Mg–O": 7}}, "neighbours_Å": "O 2.07, O 2.09, O 2.19, O 2.23, O 2.32, O 2.36, O 2.40", "guest's_Bader_charge_e": 2.02, "cell's_moment_μB": 2.0, "guest's_Hirshfeld_moment_μB": 1.54, "highest_filled_level": {"over_the_film's_valence_edge_eV": 2.1, "share_on_the_guest": 0.68}, "atoms_within_3.6_Å_of_the_guest_xyz": "O 0.55 -0.24 -1.98; O 0.82 0.06 1.92; O -1.17 -1.41 1.20; O 1.46 -1.69 0.03; O -1.88 -0.58 -1.22; O -1.42 1.87 0.19; O 1.81 1.55 -0.24; Al 0.40 -1.70 2.30; Al 0.09 1.54 2.49; Al -2.52 1.16 -1.10; Mg 1.00 -2.18 -1.82; Al -0.92 -0.05 -2.96; Mg 2.14 0.87 -2.06; Al -3.05 -1.22 0.20; O -1.49 1.61 -2.54; O -1.68 1.16 2.80; O 0.66 3.02 1.68; O -3.49 0.54 0.39; Al 3.20 1.27 0.92; Al 2.86 -1.88 1.02; Al 1.42 3.28 0.10"}, "cell 2": {"from_its_crystal_eV": 0.24, "charge_correction_in_that_eV": 1.18, "film's_bonds_changed": {"broken": {"Al–O": 4, "Mg–O": 16}, "made": {"Al–O": 3, "Mg–O": 17}}, "neighbours_Å": "O 2.04, O 2.13, O 2.20, O 2.22, O 2.31, O 2.50", "guest's_Bader_charge_e": 2.06, "cell's_moment_μB": 2.0, "guest's_Hirshfeld_moment_μB": 1.58, "highest_filled_level": {"over_the_film's_valence_edge_eV": 2.13, "share_on_the_guest": 0.69}, "atoms_within_3.6_Å_of_the_guest_xyz": "O -1.96 0.14 0.55; O 1.67 1.25 0.41; O 0.20 -0.70 2.07; O 0.80 -2.03 -0.40; O 0.65 0.70 -2.10; O -0.64 2.38 -0.42; Al -0.46 2.15 -2.17; Al 0.91 2.94 0.67; O -2.23 -1.92 -1.18; Al -0.68 -3.09 -0.66; Mg -2.50 2.06 0.22; Al 3.16 0.35 0.76; Al -3.27 -0.74 -0.22; Mg 2.46 1.76 -1.56; O 2.91 -1.25 1.46; Al -1.11 -1.08 3.17"}}}, "+4": {"mean_from_its_crystal_eV": {"r²SCAN": 0.63, "r²SCAN+rVV10": 0.37, "PBEsol": 0.41}, "mean_from_the_free_atom_eV": {"r²SCAN": -5.79, "r²SCAN+rVV10": -6.39, "PBEsol": -7.29, "HSE06": -6.85, "DD-PBE0": -7.55}, "r²SCAN_lowest_sites": {"cell 1": {"from_its_crystal_eV": 1.18, "charge_correction_in_that_eV": 2.93, "film's_bonds_changed": {"broken": {"Al–O": 1, "Mg–O": 6}, "made": {"Al–O": 1, "Mg–O": 8}}, "neighbours_Å": "O 1.99, O 2.04, O 2.09, O 2.09, O 2.24, O 2.27, O 2.34", "guest's_Bader_charge_e": 2.48, "cell's_moment_μB": 1.0, "guest's_Hirshfeld_moment_μB": 0.79, "highest_filled_level": {"over_the_film's_valence_edge_eV": 0.93, "share_on_the_guest": 0.67}, "lowest_empty_level": {"over_the_film's_valence_edge_eV": 2.1, "share_on_the_guest": 0.65}, "atoms_within_3.6_Å_of_the_guest_xyz": "O 0.57 -0.28 -1.89; O 0.81 0.04 1.87; O -1.19 1.71 0.06; O -1.14 -1.27 1.21; O 1.40 -1.75 0.11; O -1.82 -0.65 -1.20; O 1.83 1.45 -0.21; Al 0.40 -1.74 2.29; Al 0.07 1.50 2.53; Al -2.52 1.09 -1.12; Mg 1.04 -2.28 -1.77; Al -0.90 -0.15 -2.94; Mg 2.21 0.81 -2.04; Al -2.97 -1.27 0.26; O -1.49 1.50 -2.57; O -3.38 0.51 0.42; O 0.65 2.96 1.69; O -1.70 1.12 2.81; Al 1.47 3.20 0.14; Al 3.22 1.18 0.95"}, "cell 2": {"from_its_crystal_eV": 0.07, "charge_correction_in_that_eV": 2.5, "film's_bonds_changed": {"broken": {"Al–O": 5, "Mg–O": 15}, "made": {"Al–O": 3, "Mg–O": 16}}, "neighbours_Å": "O 1.89, O 1.97, O 2.06, O 2.07, O 2.37, O 2.80", "guest's_Bader_charge_e": 2.49, "cell's_moment_μB": 1.0, "guest's_Hirshfeld_moment_μB": 0.81, "highest_filled_level": {"over_the_film's_valence_edge_eV": 1.19, "share_on_the_guest": 0.68}, "lowest_empty_level": {"over_the_film's_valence_edge_eV": 2.33, "share_on_the_guest": 0.67}, "atoms_within_3.6_Å_of_the_guest_xyz": "O -1.86 0.28 0.09; O 0.61 -1.84 -0.38; O 0.20 -0.61 1.96; O 1.62 1.27 0.23; O 0.56 0.67 -2.20; O -0.67 2.64 -0.64; Al 0.92 3.03 0.46; Al -0.71 -3.00 -0.88; Al 3.15 0.37 0.55; Al -0.48 2.19 -2.35; O -2.30 -1.89 -1.35; O 2.81 -1.23 1.19; Mg -2.52 2.21 -0.06; Al -3.34 -0.66 -0.46; Al -1.07 -1.06 3.12; Mg 2.44 1.78 -1.76; Al 1.42 -1.81 2.64; Al 2.29 -2.70 0.19"}}}}, "doubts": ["The cells are too small for a higher charge, which may be stabler.", "Some of these results are doubtful; see the notes after them."], "notes_on_the_results": {"doubts": ["At charge 0, the cells' sites rank quite differently in PBEsol than in r²SCAN, so the mean there is probably too high, and its levels unsure.", "At charge +2 in cell 1, in r²SCAN, r²SCAN+rVV10, PBEsol, HSE06 and DD-PBE0, an electron lies in the film, away from the guest."]}, "run_times": ["the guest's starting places, by geometry alone, 2 runs: 7 to 12 s each on 4 vCPUs (AMD EPYC 9755).", "relaxations with a learned potential, and not DFT, 20 runs (106 atoms): 5 to 21 s each on one shared H100.", "relaxations at each charge, in r²SCAN at the searches' cutoff, in our DFT code, 2 runs (106 atoms): 161 to 214 s each on one H100.", "relaxations at each charge, in r²SCAN at the searches' cutoff, in our DFT code, 11 runs (106 atoms): 233 to 1,076 s each on 4 vCPUs (AMD EPYC 9755).", "single points in r²SCAN, then r²SCAN+rVV10, then PBEsol, with the search for lower states, in our DFT code, 12 runs (105 to 106 atoms): 49 to 413 s each on 8 vCPUs (AMD EPYC, AMD EPYC 9755).", "single points in HSE06, then DD-PBE0, with the search for lower states, in our DFT code, 2 runs (105 atoms): 14 to 19 s each on one H200.", "relaxations of the film with the guest taken out, in r²SCAN at the searches' cutoff, in our DFT code, 3 runs (105 atoms): 156 to 481 s each on 4 vCPUs (AMD EPYC 9755).", "single points in r²SCAN, with the search for lower states, in our DFT code, 3 runs (105 atoms): 52 to 220 s each on 8 vCPUs (AMD EPYC 9755).", "single points in HSE06, then DD-PBE0, with the search for lower states, in our DFT code, 10 runs (106 atoms): 27 to 41 s each on one H100.", "the free atom in r²SCAN, in our DFT code (1 atoms): 62 s on 8 vCPUs (AMD EPYC).", "the free atom in r²SCAN+rVV10, in our DFT code (1 atoms): 88 s on 8 vCPUs (AMD EPYC).", "the free atom in PBEsol, in our DFT code (1 atoms): 135 s on 8 vCPUs (AMD EPYC).", "the free atom in HSE06, in our DFT code (1 atoms): 79 s on 8 vCPUs (AMD EPYC).", "the free atom in DD-PBE0, in our DFT code (1 atoms): 168 s on 8 vCPUs (AMD EPYC 9755).", "the guest's own crystal, relaxed in r²SCAN, in our DFT code (1 atoms): 11 s on 8 vCPUs (AMD EPYC).", "the guest's own crystal, relaxed in r²SCAN+rVV10, in our DFT code (1 atoms): 13 s on 8 vCPUs (AMD EPYC).", "the guest's own crystal, relaxed in PBEsol, in our DFT code (1 atoms): 10 s on 8 vCPUs (AMD EPYC)."]}